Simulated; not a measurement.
{"step": "CH2CCHC(CH2)OH* → CH2CCHC(CH2)O* + H*", "face": "Mo(111)", "about": "Part of a network of reactions for the thermal atomic layer deposition of Mo on itself. The slab was cut from the crystal at rev-vdW-DF2's lattice (a = 3.149 Å), and is 9.7 Å thick, with its lowest 50% of atoms held. In rev-vdW-DF2 its surface energy is 8% above that of the lowest face that was tried, (110). In rev-vdW-DF2's tests of this slab with Cl, CO and an adatom, a finer k-mesh than the energies' moved an energy of adsorption by up to 0.03 eV (1.5%), a wider cell (where the site was the same) by 0.010 eV (0.6%), and more held layers by 0.06 eV (3.7%), where the percentages are of those energies' mean size.", "method": "Plane-wave PAW DFT in our DFT code. rev-vdW-DF2 made the structures and vibrations, from starts that learned potentials proposed, and r²SCAN+rVV10, optB88-vdW and RPBE are single points on those structures. optB88-vdW is close kin to rev-vdW-DF2, so their agreement shows little, and RPBE has no dispersion, so it binds large fragments too weakly. A star marks what is adsorbed. Each fragment is alone in its cell on a clean face, where a film that grows is crowded and rough. Energies are electronic, with no zero-point energy unless they say so. The slab is Mo84, with its lowest 42 atoms held, in a cell of 1.20 nm² by 25 Å, with a dipole correction. Its k-mesh is 2×2 shifted for structures and 3×3 shifted for energies, which are extrapolated from a Gaussian smearing of 0.2 eV. Each energy had a search for lower electronic states. rev-vdW-DF2's also tested for a magnet, and the other methods have spin only where it found one. Wavenumbers are with the slab held still, so by the reduced mass the stretch of a bond to one of its atoms is too low, by up to about half where that atom is much the lighter. Reactants and products are each at their lowest found, and apart, from runs that aren't among those timed here. Free molecules and solids were relaxed in rev-vdW-DF2 too, in cells and meshes of their own, and each method has one cutoff for them and the slab. Atoms count as bonded within 1.22 times the sum of their covalent radii plus 0.1 Å, and hollows of different stacking aren't told apart.", "search": "The learned potential PET-MAD began 18 scans and 40 guesses with the bonds half made, and refined the lowest, which it also tried at 24 other places. Another learned potential climbed from 32 copies of the lowest tops. DFT tried 2 of the lowest paths, and a lower one may exist. Moves between sites and conformers are taken to be faster than the step. One calculator jumped between all these structures, which is the likely cause of any warning on its trajectory's energy.", "known_errors": ["Against 15 barriers of small molecules on Ru, Rh, Ir and NiAl, derived from measurements (three are those of functionals that match molecular beams, one of them RPBE), the mean absolute error was 0.41 eV (46% of the mean size) in rev-vdW-DF2, 0.50 (55%) in r²SCAN+rVV10, 0.35 (39%) in optB88-vdW and 0.16 (18%) in RPBE. On average rev-vdW-DF2 put the 7 from the gas 0.56 eV (77%) too low, the 5 splittings on the surface 0.29 eV (31%) too low and the 3 recombinations 0.28 eV (22%) too high. In rev-vdW-DF2, 29 differences between them of over 0.2 eV (0.87 on average) were 58% off, and 86% had the right sign. So rev-vdW-DF2 missed our pass mark (0.2 eV and 25%, with differences under 50% off and 85% right in sign). RPBE met it. Trends between faces are barely tested. No measured case had a halogen, a precursor or a large ligand, or was on Mo or a silicide.", "A random 162 steps were searched again on PET-MAD alone, about three times as hard and from another seed. In rev-vdW-DF2 its top was over 0.1 eV lower (about 14% of a typical barrier) in 24, and that much higher in 11. Only 10 of the lower ones were converged saddles that lead to the products, and those were at most 0.5 eV lower.", "As a test of the program alone, VASP made r²SCAN+rVV10 single points on the same structures for 1099 steps of smaller fragments without spin. Its barriers differed from our DFT code's by a mean 0.004 eV (0.6% of their mean size), and by at most 0.03."], "outcome": "The top is a saddle that was converged on DFT's forces, with a negative curvature along its mode. DFT relaxations from its two sides gave the structures before and after it. Those could stop at 0.05 eV/Å, so either may be a shelf and no true minimum.", "top_above_the_reactants_eV": {"rev-vdW-DF2": 0.16, "r²SCAN+rVV10": 0.17, "optB88-vdW": 0.18, "RPBE": 0.19, "range": "0.03 eV, 17% of their mean size (0.02 eV without RPBE)"}, "top_above_the_free_molecule_eV": {"rev-vdW-DF2": -3.77, "r²SCAN+rVV10": -4.24, "optB88-vdW": -3.6, "RPBE": -2.02, "range": "2.22 eV, 65% of their mean size (0.64 eV without RPBE)", "signs": "agree"}, "reaction_energy_eV": {"rev-vdW-DF2": -1.28, "r²SCAN+rVV10": -1.38, "optB88-vdW": -1.35, "RPBE": -1.3, "range": "0.10 eV, 8% of their mean size (0.10 eV without RPBE)", "signs": "agree"}, "rates": {"about": "By transition-state theory, at kT/h over the highest in free energy of the top and the two sides, with no tunnelling, diffusion or count of equivalent paths. Where two fragments meet, a constant is per site, and is to be multiplied by both coverages. The adsorbate's atoms vibrate harmonically on a rigid slab, with imaginary modes and those under 50 cm⁻¹ raised to that, which understates the entropy of what is loosely bound.", "°C": [200, 300, 400], "forward": {"rev-vdW-DF2_zero_point_change_to_the_top_eV": -0.17, "rev-vdW-DF2_prefactor_over_the_top_at_300_°C_per_s": "7.6e+12", "log10_rate_constant_per_s": {"rev-vdW-DF2": [13.0, 13.0, 13.1], "r²SCAN+rVV10": [12.9, 13.0, 13.0], "optB88-vdW": [12.7, 12.8, 12.9], "RPBE": [12.6, 12.7, 12.8], "range": [0.4, 0.3, 0.3], "range_without_RPBE": [0.3, 0.2, 0.2]}}, "backward": {"rev-vdW-DF2_zero_point_change_to_the_top_eV": -0.06, "rev-vdW-DF2_prefactor_over_the_top_at_300_°C_per_s": "6.8e+12", "log10_rate_constant_per_s": {"rev-vdW-DF2": [-1.9, 0.7, 2.5], "r²SCAN+rVV10": [-3.1, -0.3, 1.7], "optB88-vdW": [-3.0, -0.2, 1.8], "RPBE": [-2.5, 0.2, 2.2], "range": [1.2, 1.0, 0.8], "range_without_RPBE": [1.2, 1.0, 0.8]}}, "from_the_gas": {"about": "Of an ideal gas that is trapped at every collision, and then either leaves or takes this step, on 15 sites a nm².", "collisions_per_site_and_s_at_10_Pa": [8900.0, 8100.0, 7500.0], "log10_chance_per_collision": {"rev-vdW-DF2": [0.0, 0.0, 0.0], "r²SCAN+rVV10": [0.0, 0.0, 0.0], "optB88-vdW": [0.0, 0.0, 0.0], "RPBE": [0.0, 0.0, 0.0], "range": [0.0, 0.0, 0.0], "range_without_RPBE": [0.0, 0.0, 0.0]}}}, "in_rev-vdW-DF2": {"apart": {"CH2CCHC(CH2)OH*": "C to 2 Mo (×3); C to 1 Mo (×2); O to 1 Mo", "CH2CCHC(CH2)O*": "C to 2 Mo (×2); C to 1 Mo (×2); O to 2 Mo", "H*": "H to 2 Mo"}, "along_the_path": {"before": {"eV_against_the_top_on_the_structures_mesh": -0.16, "parting_O11–H12_Å": 1.01, "bonded": "C to 2 Mo (×3); C to 1 Mo (×2); O to 1 Mo"}, "top": {"eV_against_the_top_on_the_structures_mesh": 0.0, "parting_O11–H12_Å": 1.25, "bonded": "C to 2 Mo (×3); C to 1 Mo (×2); O to 1 Mo"}, "after": {"eV_against_the_top_on_the_structures_mesh": -1.27, "parting_O11–H12_Å": 2.89, "bonded": "C to 2 Mo (×3); C to 1 Mo (×2); O to 1 Mo; H to 2 Mo"}}, "at_the_top": {"bonds_to_the_slab_Å": {"C1–Mo(s)": [2.37, 2.38], "C4–Mo(s)": [2.19, 2.27], "C5–Mo(s)": [2.35], "C7–Mo(s)": [2.51], "C8–Mo(s)": [2.39, 2.56], "O11–Mo(s)": [2.25]}, "own_bonds_Å": {"C1–C4": 1.46, "C4–C5": 1.46, "C5–C7": 1.42, "C7–C8": 1.44, "C7–O11": 1.35, "O11–H12": 1.25}, "bader_charge_e": -1.59, "bader_charges_e": {"C1": -0.36, "C4": -0.41, "C5": -0.18, "C7": 0.51, "C8": -0.33, "O11": -1.11}, "work_function_eV": {"clean": 4.27, "with_it": 4.12}, "d_band_centre_of_the_bonded_atoms_when_clean_eV": -0.13, "largest_move_of_a_slab_atom_Å": 0.18, "wavenumbers_cm-1": "1294i 144 154 206 235 278 292 314 332 402 452 502 534 574 614 649 665 690 825 842 872 940 983 1024 1086 1175 1217 1308 1372 1375 1416 2829 2911 2917 2943 3003", "structure_Å": "C1 0.00 0.00 1.55; H2 0.87 -0.25 2.20; H3 -0.35 1.04 1.68; C4 -1.02 -1.03 1.45; C5 -0.53 -2.33 1.87; H6 0.42 -2.36 2.43; C7 -1.23 -3.57 1.86; C8 -0.48 -4.80 1.77; H9 -1.05 -5.72 1.97; H10 0.51 -4.83 2.24; O11 -2.57 -3.63 1.72; H12 -2.98 -2.70 0.99; Mo(s) -0.15 -0.88 -0.65; Mo(s) 1.50 1.07 0.06; Mo(s) -2.71 -0.54 0.15; Mo(s) 0.55 -3.44 0.10; Mo(s) -1.00 -5.32 -0.68; Mo(s) -3.55 -4.79 0.06"}}, "notes": ["No barrier was sought between the gas and its adsorbed state."], "run_times": ["a search for a fragment's poses with the learned potential PET-MAD (96 atoms): 611 s on 16 vCPUs (AMD EPYC).", "a search for a step's saddles with the learned potential PET-MAD (96 atoms): 751 s on 16 vCPUs (AMD EPYC).", "rev-vdW-DF2 search for a saddle and its ends in our DFT code, with the learned potential PET-MAD choosing the steps (96 atoms): 697 s on 16 vCPUs (AMD EPYC).", "rev-vdW-DF2 relaxation of a slab in our DFT code (84 atoms): 71 s on 16 vCPUs (Intel Xeon).", "rev-vdW-DF2 single point on a slab in our DFT code, with a search for lower electronic states, 3 runs (84 to 96 atoms): 55 to 929 s each on 16 vCPUs (AMD EPYC, Intel Xeon).", "r²SCAN+rVV10 single point on a slab in our DFT code, with a search for lower electronic states, 2 runs (84 to 96 atoms): 183 to 227 s each on 16 vCPUs (AMD EPYC).", "optB88-vdW single point on a slab in our DFT code, with a search for lower electronic states, 2 runs (84 to 96 atoms): 81 to 106 s each on 16 vCPUs (AMD EPYC, Intel Xeon).", "RPBE single point on a slab in our DFT code, with a search for lower electronic states, 2 runs (84 to 96 atoms): 80 to 168 s each on 16 vCPUs (AMD EPYC, Intel Xeon).", "searches for saddles and their ends with a learned potential, and not DFT (96 atoms): 18 s on one shared H100.", "rev-vdW-DF2 force constants of an adsorbate by finite differences in our DFT code, 2 runs (96 atoms): 777 to 1,061 s each on 16 vCPUs (AMD EPYC)."]}